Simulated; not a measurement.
{"material": "CoGa₃ on AlN(000-1)", "family": "contacts to nitride semiconductors", "design": {"semiconductor": "AlN", "face": "(000-1)", "contact": "CoGa3"}, "name": "CoGa₃ on AlN(000-1)", "semiconductor": "AlN", "semiconductor_face": "(000-1)", "contact": "CoGa3", "contact_structure": "relaxed from COD 1536084", "contact_space_group": "P4_2/mnm", "spin": "none, so any magnetic order is left out", "terminating_element": null, "segregated_element": null, "method": "Periodic cells of alternating semiconductor and contact, each with two interfaces and its own orientation of the contact, which takes the strain. The learned potential PET-MAD chose each cell's endings and arrangement. Our DFT code then relaxed all but the semiconductor's middle in r²SCAN (PAW, 480 eV). A barrier joins r²SCAN's Fermi level to the bulk's HSE06 band edges through the electrostatic potential in that middle, with spin–orbit coupling in the valence edge. It is the named face's, and the interface energy is the mean of that face's and the opposite one's. The interface energy is against the bulk semiconductor and the strained contact, whose strain energy is the learned potential's, at the chemical potentials given, which are in the middle of any range that is left free, and against the pure element for any added atoms. That with no reservoir has each cell at the potentials that favour it least, of those that the two crystals allow. A relaxation has settled once its forces are under 0.12 eV/Å and the next step promises under 0.03 eV, or once they are under 0.35 eV/Å and two steps have gained under 0.03 eV.", "check_against_measurements": {"summary": "This method failed its comparison with measurements on such contacts. Against published electron barriers of 13 contacts on GaN and AlN, it was 1.16 eV off (root mean square), though studies of n-type and p-type layers differ by more than that among themselves. Within one study, the difference between two contacts was 1.00 eV off, which is worse than the 0.42 eV of predicting none. AlGaN₂, BN, most compounds and interface energies are unchecked. That comparison came before the search was made to favour stoichiometric faces, and a rerun of most of its cases was still worse than predicting none. The calculated gaps of GaN and AlN are 3.15 and 5.61 eV, against a measured 3.43 (Liu et al., MRS Proceedings) and 6.02 (Physical Review B 82, 075208, 2010). So these values are this method's, and aren't known to be a real contact's.", "properties": {}}, "notes": ["with one cell, the barrier is that of the arrangement found, and another search could give a different one", "on this polar face the barrier is rough, as the potential's slope in the semiconductor's middle is followed in a straight line to the face", "every interface is clean and at 0 K; the search lets the outer 3 to 4 Å of each crystal mix, which for a reactive metal can take up most or all of the contact, as that may be only 11 Å thick", "the search is short and can miss the lowest arrangement, and the barriers have no image lowering or band bending", "the k-mesh is shifted to leave out the zone's centre, so states at a band's very edge aren't sampled; a negative barrier means that the Fermi level lies in the band, and its size is rough", "VASP supplied the band edges' small steps from the k-mesh to the true extrema, and the spin–orbit shift", "in choosing the cells, any more or less N than a stoichiometric face has was priced at whichever end of the semiconductor's range of chemical potentials favours it least", "the search could add or remove outer atoms, so the element that meets the contact needn't be the one that usually ends this face"], "electron_barrier_eV": 2.91, "hole_barrier_eV": 2.7, "hse06_band_gap_eV": 5.61, "interface_energy_J_per_m2": 1.77, "interface_energy_with_no_reservoir_J_per_m2": 1.84, "values_are": "means over the cells", "cells_without_a_result": 0, "barrier_standard_error_eV": 0.27, "barrier_standard_error_is": "from the 0.27 eV by which such a contact's cells usually scatter", "chemical_potentials_against_the_elements_eV": {"Al": -1.63, "N": -1.63, "Co": -0.39, "Ga": -0.13}, "cells": [{"contact_face": "(111)", "contact_strains_percent": [6.6, 4.1], "area_angstrom2": 75.2, "formula": "Al81Co17Ga46N81", "electron_barrier_eV": 2.91, "hole_barrier_eV": 2.7, "interface_energy_J_per_m2": 1.77, "rough_electron_barrier_at_the_opposite_face_eV": 2.52, "k_mesh": [4, 4, 1], "largest_force_eV_per_angstrom": 0.082, "relaxation_settled": true, "thickest_mixed_layer_angstrom": 0.0, "contact_atoms": 63, "contact_atoms_over_3.6_angstrom_from_the_semiconductors": 42, "structure_from_the_learned_potential": {"lattice_angstrom": [[9.318, 0.0, 0.0], [4.659, 8.069, 0.0], [1.655, 0.441, 36.294]], "species": ["Ga", "Ga", "Ga", "Ga", "Ga", "Ga", "Co", "Ga", "Ga", "Ga", "Co", "Co", "Ga", "Ga", "Co", "Co", "Al", "Al", "Al", "Al", "Al", "Al", "Al", "Al", "Al", "N", "N", "N", "N", "N", "N", "N", "N", "N", "Al", "Al", "Al", "Al", "Al", "Al", "Al", "Al", "Al", "N", "N", "N", "N", "N", "N", "N", "N", "N", "Al", "Al", "Al", "Al", "Al", "Al", "Al", "Al", "Al", "N", "N", "N", "N", "N", "N", "N", "N", "N", "Al", "Al", "Al", "Al", "Al", "Al", "Al", "Al", "Al", "N", "N", "N", "N", "N", "N", "N", "N", "N", "Al", "Al", "Al", "Al", "Al", "Al", "Al", "Al", "Al", "N", "N", "N", "N", "N", "N", "N", "N", "N", "Al", "Al", "Al", "Al", "Al", "Al", "Al", "Al", "Al", "N", "N", "N", "N", "N", "N", "N", "N", "N", "Al", "Al", "Al", "Al", "Al", "Al", "Al", "Al", "Al", "N", "N", "N", "N", "N", "N", "N", "N", "N", "Al", "Al", "Al", "Al", "Al", "Al", "Al", "Al", "Al", "N", "N", "N", "N", "N", "N", "N", "N", "N", "Al", "Al", "Al", "Al", "Al", "Al", "Al", "Al", "Al", "N", "N", "N", "N", "N", "N", "N", "N", "N", "Ga", "Ga", "Ga", "Ga", "Ga", "Ga", "Ga", "Ga", "Co", "Co", "Co", "Ga", "Co", "Ga", "Ga", "Ga", "Ga", "Ga", "Ga", "Ga", "Ga", "Co", "Ga", "Ga", "Co", "Co", "Ga", "Ga", "Co", "Ga", "Ga", "Ga", "Ga", "Ga", "Ga", "Ga", "Ga", "Co", "Ga", "Ga", "Co", "Co", "Ga", "Ga", "Co", "Ga", "Ga"], "cartesian_positions_angstrom": [[2.994, 4.977, -14.538], [10.124, 3.345, -14.452], [5.4, 3.367, -14.197], [7.63, 1.645, -14.098], [9.209, 6.356, -13.189], [6.387, 5.88, -13.144], [3.042, 0.196, -13.109], [2.93, 2.617, -12.764], [0.709, 0.555, -12.642], [12.256, 6.735, -12.572], [4.251, 4.695, -12.59], [10.776, 4.601, -12.575], [5.302, 1.064, -12.497], [8.612, 3.62, -12.42], [6.34, 3.347, -12.002], [7.753, 0.924, -11.889], [3.089, 0.009, -10.49], [6.178, 5.356, -10.346], [9.407, 5.346, -10.31], [3.103, 5.304, -10.299], [10.864, 2.776, -10.234], [4.631, 2.726, -10.238], [10.872, 8.054, -10.124], [13.971, 8.062, -10.121], [7.774, 2.714, -10.083], [7.782, 6.265, -9.821], [1.564, 0.929, -9.728], [4.627, 0.893, -9.718], [4.662, 6.263, -9.675], [6.195, 3.592, -9.66], [10.898, 6.272, -9.636], [7.76, 0.906, -9.638], [3.105, 3.566, -9.582], [9.32, 3.597, -9.579], [7.769, 6.28, -7.839], [1.573, 0.906, -7.775], [4.634, 0.895, -7.769], [4.662, 6.259, -7.75], [10.877, 6.264, -7.727], [6.2, 3.594, -7.721], [3.106, 3.584, -7.697], [7.763, 0.897, -7.682], [9.326, 3.599, -7.683], [7.76, 8.056, -7.206], [0.012, -0.001, -7.205], [6.227, 5.387, -7.198], [6.199, 0.004, -7.194], [9.306, 5.398, -7.177], [7.757, 2.693, -7.173], [4.664, 2.678, -7.168], [3.113, 5.381, -7.153], [1.553, 2.68, -7.152], [0.01, -0.003, -5.269], [10.873, 2.683, -5.247], [12.427, 5.382, -5.249], [7.763, 8.062, -5.28], [4.66, 2.684, -5.254], [6.221, 5.386, -5.272], [10.863, 8.068, -5.264], [7.762, 2.693, -5.25], [9.31, 5.391, -5.263], [7.766, 0.892, -4.703], [9.317, 3.59, -4.693], [10.869, 6.278, -4.69], [1.556, 0.89, -4.689], [3.108, 3.584, -4.686], [4.666, 6.278, -4.693], [4.654, 0.891, -4.691], [6.21, 3.59, -4.692], [7.763, 6.279, -4.685], [7.765, 0.897, -2.781], [9.318, 3.586, -2.781], [10.871, 6.276, -2.781], [1.553, 0.897, -2.781], [3.106, 3.586, -2.781], [4.659, 6.276, -2.781], [4.659, 0.897, -2.781], [6.212, 3.586, -2.781], [7.765, 6.276, -2.781], [0.0, 0.0, -2.193], [10.871, 2.69, -2.193], [12.424, 5.38, -2.193], [7.765, 8.069, -2.193], [4.659, 2.69, -2.193], [6.212, 5.38, -2.193], [10.871, 8.069, -2.193], [7.765, 2.69, -2.193], [9.318, 5.38, -2.193], [0.0, 0.0, -0.294], [10.871, 2.69, -0.294], [12.424, 5.38, -0.294], [7.765, 8.069, -0.294], [4.659, 2.69, -0.294], [6.212, 5.38, -0.294], [10.871, 8.069, -0.294], [7.765, 2.69, -0.294], [9.318, 5.38, -0.294], [7.765, 0.897, 0.294], [9.318, 3.586, 0.294], [10.871, 6.276, 0.294], [1.553, 0.897, 0.294], [3.106, 3.586, 0.294], [4.659, 6.276, 0.294], [4.659, 0.897, 0.294], [6.212, 3.586, 0.294], [7.765, 6.276, 0.294], [7.765, 0.897, 2.193], [9.318, 3.586, 2.193], [10.871, 6.276, 2.193], [1.553, 0.897, 2.193], [3.106, 3.586, 2.193], [4.659, 6.276, 2.193], [4.659, 0.897, 2.193], [6.212, 3.586, 2.193], [7.765, 6.276, 2.193], [0.0, 0.0, 2.781], [10.871, 2.69, 2.781], [12.424, 5.38, 2.781], [7.765, 8.069, 2.781], [4.659, 2.69, 2.781], [6.212, 5.38, 2.781], [10.871, 8.069, 2.781], [7.765, 2.69, 2.781], [9.318, 5.38, 2.781], [0.001, -0.001, 4.679], [10.871, 2.688, 4.676], [12.426, 5.382, 4.681], [7.767, 8.07, 4.677], [4.66, 2.688, 4.676], [6.212, 5.382, 4.681], [10.871, 8.07, 4.677], [7.766, 2.688, 4.676], [9.319, 5.38, 4.675], [7.765, 0.895, 5.278], [9.318, 3.586, 5.28], [10.868, 6.278, 5.276], [1.553, 0.895, 5.278], [3.106, 3.584, 5.271], [4.659, 6.279, 5.287], [4.659, 0.896, 5.278], [6.213, 3.584, 5.27], [7.768, 6.278, 5.276], [3.107, 3.582, 7.16], [6.211, 3.582, 7.159], [7.773, 6.282, 7.168], [10.863, 6.282, 7.168], [1.555, 0.893, 7.17], [7.764, 0.892, 7.17], [9.318, 3.587, 7.171], [4.659, 0.896, 7.175], [4.659, 6.282, 7.188], [12.408, 5.374, 7.753], [6.228, 5.374, 7.753], [7.764, 2.686, 7.774], [4.659, 2.691, 7.767], [1.554, 2.687, 7.774], [9.318, 5.376, 7.79], [6.214, 0.002, 7.785], [3.105, 0.002, 7.784], [9.318, 0.016, 7.792], [6.263, 5.365, 9.628], [12.376, 5.364, 9.629], [1.585, 2.67, 9.651], [7.737, 2.67, 9.65], [4.661, 2.663, 9.662], [9.32, 5.401, 9.683], [9.32, 0.041, 9.691], [3.131, 0.018, 9.689], [6.191, 0.018, 9.69], [4.66, 6.267, 10.092], [9.319, 3.572, 10.231], [3.108, 3.585, 10.259], [6.213, 3.585, 10.258], [7.773, 6.282, 10.274], [10.866, 6.282, 10.275], [4.661, 0.906, 10.289], [1.56, 0.901, 10.315], [7.761, 0.901, 10.315], [4.659, 5.953, 11.902], [9.319, 3.296, 12.082], [10.73, 6.588, 12.261], [7.909, 6.585, 12.261], [3.34, 3.356, 12.266], [5.973, 3.354, 12.264], [1.973, 1.062, 12.304], [7.346, 1.063, 12.304], [4.664, 0.9, 12.328], [3.231, 5.479, 13.568], [6.092, 5.48, 13.562], [4.664, 7.595, 13.906], [9.316, 1.871, 13.859], [7.905, 4.136, 14.149], [10.725, 4.144, 14.143], [4.666, 0.591, 14.646], [11.633, 6.862, 15.097], [7.017, 6.862, 15.088], [4.672, 4.748, 15.26], [7.832, 1.497, 15.739], [1.488, 1.498, 15.736], [9.32, 3.594, 16.058], [9.321, 6.027, 16.476], [7.027, 4.115, 16.787], [6.078, 0.074, 16.757], [3.25, 0.069, 16.756], [11.62, 4.136, 16.757], [4.665, 2.09, 17.014], [4.679, 4.421, 17.53], [12.557, 6.657, 17.708], [6.12, 6.641, 17.722], [9.3, 2.962, 18.31], [2.323, 1.271, 18.499], [6.976, 1.278, 18.516], [9.314, 7.597, 18.724], [3.231, 3.97, 19.349], [6.093, 3.987, 19.438], [4.681, 6.198, 19.575], [9.306, 0.472, 19.985], [11.653, 6.54, 20.383], [10.737, 2.51, 20.224], [7.862, 2.53, 20.256], [6.955, 6.565, 20.492], [9.314, 4.62, 20.51], [9.326, 6.982, 21.005], [3.298, 1.063, 21.136], [6.072, 1.07, 21.184]]}, "structure_relaxed_in_r2scan": {"lattice_angstrom": [[9.318, 0.0, 0.0], [4.659, 8.069, 0.0], [1.701, 0.517, 36.287]], "species": ["Ga", "Ga", "Ga", "Ga", "Ga", "Ga", "Co", "Ga", "Ga", "Ga", "Co", "Co", "Ga", "Ga", "Co", "Co", "Al", "Al", "Al", "Al", "Al", "Al", "Al", "Al", "Al", "N", "N", "N", "N", "N", "N", "N", "N", "N", "Al", "Al", "Al", "Al", "Al", "Al", "Al", "Al", "Al", "N", "N", "N", "N", "N", "N", "N", "N", "N", "Al", "Al", "Al", "Al", "Al", "Al", "Al", "Al", "Al", "N", "N", "N", "N", "N", "N", "N", "N", "N", "Al", "Al", "Al", "Al", "Al", "Al", "Al", "Al", "Al", "N", "N", "N", "N", "N", "N", "N", "N", "N", "Al", "Al", "Al", "Al", "Al", "Al", "Al", "Al", "Al", "N", "N", "N", "N", "N", "N", "N", "N", "N", "Al", "Al", "Al", "Al", "Al", "Al", "Al", "Al", "Al", "N", "N", "N", "N", "N", "N", "N", "N", "N", "Al", "Al", "Al", "Al", "Al", "Al", "Al", "Al", "Al", "N", "N", "N", "N", "N", "N", "N", "N", "N", "Al", "Al", "Al", "Al", "Al", "Al", "Al", "Al", "Al", "N", "N", "N", "N", "N", "N", "N", "N", "N", "Al", "Al", "Al", "Al", "Al", "Al", "Al", "Al", "Al", "N", "N", "N", "N", "N", "N", "N", "N", "N", "Ga", "Ga", "Ga", "Ga", "Ga", "Ga", "Ga", "Ga", "Co", "Co", "Co", "Ga", "Co", "Ga", "Ga", "Ga", "Ga", "Ga", "Ga", "Ga", "Ga", "Co", "Ga", "Ga", "Co", "Co", "Ga", "Ga", "Co", "Ga", "Ga", "Ga", "Ga", "Ga", "Ga", "Ga", "Ga", "Co", "Ga", "Ga", "Co", "Co", "Ga", "Ga", "Co", "Ga", "Ga"], "cartesian_positions_angstrom": [[2.964, 4.837, -14.512], [10.215, 3.175, -14.437], [5.262, 3.299, -14.322], [7.593, 1.726, -14.072], [9.21, 6.285, -13.189], [6.459, 5.76, -13.148], [3.042, 0.126, -13.083], [2.946, 2.538, -12.715], [0.669, 0.368, -12.705], [12.221, 6.625, -12.576], [4.316, 4.607, -12.575], [10.799, 4.503, -12.541], [5.335, 0.982, -12.533], [8.646, 3.638, -12.482], [6.403, 3.265, -12.268], [7.738, 0.807, -11.899], [3.089, 0.006, -10.489], [6.158, 5.318, -10.359], [9.407, 5.322, -10.325], [3.131, 5.288, -10.314], [10.858, 2.789, -10.286], [4.672, 2.766, -10.299], [10.867, 8.033, -10.176], [13.978, 8.065, -10.163], [7.721, 2.728, -10.167], [7.776, 6.251, -9.815], [1.564, 0.935, -9.727], [4.637, 0.907, -9.728], [4.669, 6.274, -9.656], [6.194, 3.602, -9.567], [10.9, 6.257, -9.639], [7.754, 0.912, -9.666], [3.111, 3.556, -9.58], [9.292, 3.575, -9.588], [7.766, 6.271, -7.858], [1.57, 0.91, -7.803], [4.639, 0.901, -7.801], [4.666, 6.262, -7.76], [10.877, 6.259, -7.748], [6.201, 3.591, -7.698], [3.109, 3.577, -7.717], [7.76, 0.9, -7.732], [9.314, 3.585, -7.712], [7.761, 8.056, -7.21], [0.007, 0.005, -7.198], [6.227, 5.393, -7.168], [6.202, 0.002, -7.193], [9.306, 5.389, -7.176], [7.758, 2.681, -7.145], [4.657, 2.672, -7.143], [3.114, 5.379, -7.149], [1.55, 2.681, -7.148], [0.006, -0.0, -5.281], [10.87, 2.682, -5.258], [12.427, 5.38, -5.258], [7.764, 8.06, -5.295], [4.657, 2.678, -5.255], [6.221, 5.388, -5.271], [10.863, 8.068, -5.279], [7.764, 2.685, -5.253], [9.309, 5.386, -5.274], [7.764, 0.888, -4.686], [9.316, 3.589, -4.681], [10.868, 6.277, -4.686], [1.556, 0.888, -4.684], [3.106, 3.584, -4.676], [4.663, 6.28, -4.683], [4.654, 0.887, -4.681], [6.21, 3.589, -4.681], [7.766, 6.28, -4.677], [7.765, 0.897, -2.781], [9.318, 3.586, -2.781], [10.871, 6.276, -2.781], [1.553, 0.897, -2.781], [3.106, 3.586, -2.781], [4.659, 6.276, -2.781], [4.659, 0.897, -2.781], [6.212, 3.586, -2.781], [7.765, 6.276, -2.781], [0.0, 0.0, -2.193], [10.871, 2.69, -2.193], [12.424, 5.38, -2.193], [7.765, 8.069, -2.193], [4.659, 2.69, -2.193], [6.212, 5.38, -2.193], [10.871, 8.069, -2.193], [7.765, 2.69, -2.193], [9.318, 5.38, -2.193], [0.0, 0.0, -0.294], [10.871, 2.69, -0.294], [12.424, 5.38, -0.294], [7.765, 8.069, -0.294], [4.659, 2.69, -0.294], [6.212, 5.38, -0.294], [10.871, 8.069, -0.294], [7.765, 2.69, -0.294], [9.318, 5.38, -0.294], [7.765, 0.897, 0.294], [9.318, 3.586, 0.294], [10.871, 6.276, 0.294], [1.553, 0.897, 0.294], [3.106, 3.586, 0.294], [4.659, 6.276, 0.294], [4.659, 0.897, 0.294], [6.212, 3.586, 0.294], [7.765, 6.276, 0.294], [7.765, 0.897, 2.193], [9.318, 3.586, 2.193], [10.871, 6.276, 2.193], [1.553, 0.897, 2.193], [3.106, 3.586, 2.193], [4.659, 6.276, 2.193], [4.659, 0.897, 2.193], [6.212, 3.586, 2.193], [7.765, 6.276, 2.193], [0.0, 0.0, 2.781], [10.871, 2.69, 2.781], [12.424, 5.38, 2.781], [7.765, 8.069, 2.781], [4.659, 2.69, 2.781], [6.212, 5.38, 2.781], [10.871, 8.069, 2.781], [7.765, 2.69, 2.781], [9.318, 5.38, 2.781], [0.001, -0.001, 4.684], [10.871, 2.69, 4.68], [12.426, 5.383, 4.686], [7.767, 8.072, 4.682], [4.66, 2.689, 4.681], [6.212, 5.383, 4.686], [10.87, 8.072, 4.682], [7.766, 2.69, 4.681], [9.319, 5.381, 4.681], [7.766, 0.897, 5.268], [9.319, 3.587, 5.27], [10.87, 6.28, 5.266], [1.554, 0.897, 5.268], [3.106, 3.586, 5.263], [4.66, 6.279, 5.282], [4.66, 0.898, 5.272], [6.214, 3.587, 5.264], [7.768, 6.28, 5.266], [3.109, 3.585, 7.161], [6.212, 3.587, 7.162], [7.772, 6.286, 7.166], [10.868, 6.285, 7.166], [1.555, 0.894, 7.169], [7.766, 0.894, 7.168], [9.32, 3.588, 7.17], [4.661, 0.9, 7.18], [4.661, 6.282, 7.196], [12.41, 5.374, 7.742], [6.23, 5.377, 7.744], [7.765, 2.688, 7.753], [4.661, 2.698, 7.75], [1.556, 2.688, 7.757], [9.32, 5.381, 7.757], [6.217, 0.004, 7.762], [3.105, 0.005, 7.762], [9.319, 0.017, 7.774], [6.266, 5.37, 9.638], [12.375, 5.363, 9.635], [1.583, 2.67, 9.648], [7.738, 2.67, 9.643], [4.663, 2.67, 9.662], [9.321, 5.412, 9.658], [9.318, 0.043, 9.688], [3.132, 0.023, 9.681], [6.192, 0.022, 9.683], [4.659, 6.269, 10.073], [9.318, 3.585, 10.189], [3.107, 3.581, 10.243], [6.218, 3.587, 10.237], [7.782, 6.294, 10.24], [10.864, 6.29, 10.238], [4.662, 0.912, 10.238], [1.564, 0.9, 10.288], [7.757, 0.904, 10.287], [4.646, 5.971, 11.896], [9.298, 3.425, 12.061], [10.727, 6.539, 12.245], [7.959, 6.567, 12.242], [3.378, 3.331, 12.259], [6.003, 3.363, 12.259], [1.966, 1.026, 12.291], [7.35, 1.03, 12.296], [4.647, 0.972, 12.319], [3.217, 5.456, 13.543], [6.115, 5.51, 13.525], [4.68, 7.598, 13.897], [9.341, 1.907, 13.769], [7.895, 4.152, 14.147], [10.797, 4.04, 14.144], [4.683, 0.66, 14.647], [11.662, 6.864, 15.074], [7.015, 6.901, 15.059], [4.684, 4.824, 15.242], [7.854, 1.505, 15.656], [1.482, 1.493, 15.692], [9.321, 3.621, 16.037], [9.329, 6.074, 16.426], [7.033, 4.162, 16.771], [6.092, 0.125, 16.693], [3.244, 0.1, 16.738], [11.651, 4.205, 16.753], [4.667, 2.124, 17.046], [4.713, 4.46, 17.514], [12.639, 6.763, 17.662], [6.077, 6.724, 17.699], [9.318, 2.954, 18.268], [2.359, 1.301, 18.497], [6.974, 1.296, 18.49], [9.332, 7.615, 18.682], [3.263, 4.03, 19.354], [6.111, 4.031, 19.413], [4.687, 6.256, 19.61], [9.319, 0.516, 20.028], [11.721, 6.595, 20.419], [10.736, 2.564, 20.19], [7.89, 2.549, 20.211], [6.947, 6.636, 20.568], [9.377, 4.671, 20.489], [9.381, 7.027, 20.953], [3.365, 1.109, 21.114], [6.077, 1.11, 21.165]]}}], "notes_on_the_results": {"notes": ["the search could add or remove atoms at the chemical potentials given, as if from a reservoir, and the interface energy includes what that gained; had the two crystals been their only source, with pure elements left over, the same cells would give 1.84 J/m², or less if those elements reacted in turn"]}, "run_times": ["structure search with the learned potential PET-MAD (225 atoms): 972 s on 16 vCPUs (AMD EPYC).", "r²SCAN relaxation in our DFT code (225 atoms): 518 s on 16 vCPUs (Intel Xeon).", "r²SCAN single point in our DFT code (225 atoms): 3,916 s on 16 vCPUs (Intel Xeon)."]}